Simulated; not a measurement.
{"formula": "PbTe", "space_group": "Fm-3m", "property": "point defect", "of": {"defect": "Li on Pb's site"}, "method": {"name": "r²SCAN+rVV10 supercell at one k-point, searched from several starting structures in PBEsol, corrected for its size, and set against HSE06's band edges", "program": "VASP 6.6.1, with our DFT code for the band edges and the permittivity, and pydefect 0.10.1 for the correction", "known_error": "Twenty-four acceptors' levels were 0.26 eV from measured ones on average, and mostly too deep; formation energies were 0.5 eV off for Schottky and Frenkel pairs, nearly all in halides, and a like calculation of neutral oxygen vacancies was 0.8 eV off."}, "notes": ["Charges from +1 to −1 were calculated, in a supercell of 54 atoms whose images lie 13.8 Å apart. There, at one mean-value k-point, away from Γ, VASP relaxed eight defect structures with PBEsol, and then, with r²SCAN+rVV10, the best at each charge that the defect held. A relaxation stops, often at its first step in the second functional, once it is predicted to gain under 4 meV more in the first or 8 meV in the second, and that gain is counted. One that runs out of steps may have up to 50 meV left. The size correction (after Kumagai and Oba) uses a static permittivity of over 200.", "The remaining notes are on the crystal's structure and ground state.", "The ground state's two gaps alone don't show whether spin–orbit coupling has inverted the bands.", "Without spin–orbit coupling, the gap in r²SCAN+rVV10 of a compound of Pb, Bi or Po can be far wider than the real one, as it is in PbTe and Bi₂Te₃.", "With spin–orbit coupling a gap in r²SCAN+rVV10 is usually too narrow, unless the bands are inverted, so it needn't be nearer the real one than the gap without."], "caution": "Some of these results are doubtful; see the notes after them.", "values": {"host_band_gap_eV": 1.15, "stable_charges": [0, -1], "transition_levels": [{"charges": "0/-1", "above_valence_band_eV": 0.0, "below_conduction_band_eV": 1.15, "kind": "shallow acceptor"}], "formation_energy_with_fermi_level_at_valence_band_top_eV": {"+1": 1.06, "0": 0.5, "-1": 0.5}, "formation_energy_with_fermi_level_in_mid_gap_eV": -0.07, "growth_for_these_energies": {"favours_the_defect": "most", "chemical_potentials_from_elements_at_0_K_eV": {"Li": -1.77, "Pb": -0.98}, "in_equilibrium_with": ["elemental Te", "solid Li₂Te from the Materials Project"]}}, "structure": {"cell": {"a": 6.49}, "sites": [["Pb", "4a", 0, 0, 0], ["Te", "4b", 0.5, 0.5, 0.5]], "relaxed_in": "r²SCAN+rVV10", "starting_structure": "a calculated one from the Materials Project"}, "ground_state": {"method": "r²SCAN+rVV10", "program": "our DFT code", "energy_above_hull_meV_per_atom": 0, "magnetic_order": "none"}, "repeats": [{"of": "the study of a defect", "report": ["With r²SCAN+rVV10, our DFT code recomputed the charge states that are stable or nearly so, on VASP's structures, with its own PAW files and elemental energies. The conditions of growth, the permittivity and HSE06's shift of the band edges weren't recomputed. Our DFT code's orbitals weren't examined, so VASP's runs decide which states count, and which of them move with a band edge. VASP's values are in brackets. Counting from the valence-band top, it has (0/−1) shallow, under 0.01 eV from the valence-band top by a hydrogen-like model (shallow, under 0.01 eV from the valence-band top by a hydrogen-like model). The defect's formation energy in mid-gap is −0.06 eV (−0.07 eV). A shallow level comes from our DFT code's own mass, but the search for a deeper state wasn't repeated.", "VASP finds no donor level, and the states that our DFT code repeated give none. A shallow level is a hydrogen-like estimate from our DFT code's own mass, and the search for a deeper state wasn't repeated."], "run_times": {"this_calculation": ["Our DFT code, r²SCAN+rVV10 single point, 2 runs (54 atoms, 1 k-point): 15 s and 46 s (charged cell) on 4 vCPUs (AMD EPYC).", "pydefect, finite-size charge corrections: 2 s on 4 vCPUs (AMD EPYC).", "Our DFT code, r²SCAN+rVV10 single point with band energies, 2 runs (2 atoms, 7×7×7 k-mesh): 4 s (bands at 26 k-points) and 5 s (bands at 4 k-points) on 4 vCPUs (AMD EPYC).", "Together these used 4.8 vCPU-minutes."]}}], "notes_on_the_results": {"notes": ["Aligned by the mean electrostatic potential, HSE06's valence-band top lies 0.13 eV below r²SCAN+rVV10's, and its conduction-band bottom 0.01 eV above r²SCAN+rVV10's, whose gap is 1.02 eV with the supercell's settings. These values leave out spin–orbit coupling, which narrows the ground state's gap by 0.93 eV. Unless it is said below, a deep level stays put while those edges move, so its depth changes by that edge's shift.", "The level (0/−1) is shallow: no deeper state of its hole was found by a search that began in PBEsol, and a hydrogen-like model with a calculated band mass of 0.15 free-electron masses binds it by under 0.01 eV. No positive state was found to be stable in the gap (though the crossing (+1/−1) lies only 0.28 eV inside the valence band).", "At a charge of −1, it has 6 Te at 3.15 to 3.26 Å, where Pb had 6 Te at 3.25 Å.", "At a charge of +1 it or the atoms near it can rearrange, but the best such structure that was found misses being stable by 0.56 eV where it comes nearest: it has 6 Te at 2.82 to 3.36 Å, where Pb had 6 Te at 3.25 Å, and lies 0.6 Å off the site, and 2 Te atoms have moved 0.8 to 1.0 Å towards the defect's site.", "With the Fermi level less than 0.64 eV below the conduction-band bottom its energy is below zero, so it would form until it had pushed the Fermi level back.", "Places off the site weren't searched at a charge of −1, and so small an ion may lie lower at one. Only the nearest neighbours are listed, so longer bonds may be left out.", "The remaining notes are on the crystal's structure and ground state.", "The crystal's relaxation began in space group Pnma with 8 atoms in the primitive cell, and ended within 0.03 Å of the higher symmetry of space group Fm-3m."]}, "run_times": {"this_property": ["Our DFT code, r²SCAN single point, 2 runs (2 atoms): 5 s (5×5×5 k-mesh) and 5 s (8×8×8 k-mesh) on 4 vCPUs (AMD EPYC).", "Our DFT code, r²SCAN single point with band energies, 3 runs (2 atoms): from 5 s (7×7×7 k-mesh, bands at 4 k-points) to 6 s (5×5×5 k-mesh, bands at 13 k-points) on 4 vCPUs (AMD EPYC), summing to 17 s.", "Our DFT code, HSE06 single point with band energies (2 atoms, 6×6×6 k-mesh, bands at 1 k-point): 8 s on 16 vCPUs (AMD EPYC).", "Our DFT code, r²SCAN DFPT Γ-point phonons, permittivity and Born charges with their ground state (2 atoms, 7×7×7 k-mesh, 11×11×11 k-mesh for the density and further k-points of its own for the field's response): 56 s on 4 vCPUs (AMD EPYC).", "Our DFT code, r²SCAN DFPT Γ-point phonons with their ground state (2 atoms, 11×11×11 k-mesh): 16 s on 4 vCPUs (AMD EPYC).", "pydefect, finite-size charge corrections, 7 runs: 1 to 3 s each on 4 vCPUs (AMD EPYC), summing to 9 s.", "Its runs, timed or not, include those on the perfect crystal, and any on an element, but not those behind its hull of competing phases."]}}